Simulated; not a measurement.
{"formula": "Na3Er2SbTe6", "space_group": "C2/m", "property": "Bader charges", "method": {"name": "r²SCAN+rVV10, with Bader's analysis of the density", "program": "our DFT code", "known_error": "In our tests on ten compounds of lanthanides with 4f in the core, our DFT code's charge on the lanthanide was 0.03 to 0.08 e higher than VASP's, and no other element's differed by more."}, "notes": ["A Bader charge is not an oxidation state: in a salt it's usually smaller, and in an alloy it also counts how the atoms share the space.", "Our own script averages the atoms' charges, and gives any maximum of the density on a bond between two like atoms of a non-metal or metalloid to those atoms.", "The values leave out spin–orbit coupling.", "The remaining notes are on the crystal's structure and ground state.", "Er is calculated as trivalent, with its 4f electrons held in the core, so their moment and levels are left out. Its PAW file is pslibrary's, regenerated with an added f projector that was set by agreement with VASP.", "The gap in r²SCAN+rVV10 is usually too narrow, but the 4f levels that are left out, above all Pr's and Tb's, can really lie inside a wide gap, and make the real one narrower still.", "With spin–orbit coupling a gap in r²SCAN+rVV10 is usually too narrow, so it needn't be nearer the real one than the gap without.", "The ground state's values with spin–orbit coupling are our DFT code's without it, plus the changes that VASP finds in r²SCAN, since our DFT code can't add it with our PAW files that hold 4f electrons in the core."], "caution": "The crystal's structure or ground state is in some doubt; see the notes after the results.", "values": {"mean_charges_e": {"Na": 0.85, "Er": 1.8, "Sb": 0.77, "Te": -1.15}, "mean_basin_volumes_Å3": {"Na": 10.1, "Er": 17.0, "Sb": 24.3, "Te": 46.7}}, "structure": {"cell": {"a": 7.586, "b": 13.136, "c": 7.827, "beta": 108.83}, "sites": [["Na", "2a", 0, 0, 0], ["Na", "4g", 0, 0.3371, 0], ["Er", "4h", 0, 0.1671, 0.5], ["Sb", "2d", 0, 0.5, 0.5], ["Te", "4i", 0.2429, 0, 0.7312], ["Te", "8j", 0.2446, 0.3332, 0.7329]], "relaxed_in": "r²SCAN+rVV10", "starting_structure": "a calculated one from the Alexandria database"}, "ground_state": {"method": "r²SCAN+rVV10", "program": "our DFT code", "energy_above_hull_meV_per_atom": 4, "magnetic_order_without_4f_moments": "none"}, "notes_on_the_results": {"notes": ["The remaining notes are on the crystal's structure and ground state.", "The ground state's band edges weren't searched for again with spin–orbit coupling, so its gap with that may be too wide."]}, "run_times": {"this_property": ["Our DFT code, r²SCAN+rVV10 single point with Bader charges (12 atoms, 96 k-points): 14 s on 16 vCPUs (Intel Xeon)."]}}